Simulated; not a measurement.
{"formula": "(C12H14N2)Br2", "space_group": "P-1", "property": "effective masses", "method": {"name": "r²SCAN+rVV10 without spin–orbit coupling or phonons, as the bare bands' conductivity masses, averaged over each edge's carriers at 300 K", "program": "The DFT code and BoltzTraP2 26.3.1"}, "notes": ["A carrier's mass is the harmonic mean over directions.", "The distance to the next band is the least at one k-point, among the states within 0.1 eV of the edge.", "Values are capped at 50 mₑ. A heavier mass is only rough, and the interpolation's noise can make it far too light.", "Coordinates of k are in the reciprocal axes of the conventional cell.", "The remaining notes are on the crystal's structure and ground state.", "In a crystal of molecules, the gap in r²SCAN+rVV10 was typically 35 to 45% narrower than by G₀W₀ in our tests."], "caution": "Some of these results are doubtful; see the notes after them.", "values": {"electron_mass_mₑ": 3.0, "electron_masses_by_direction_mₑ": {"at 19° from [10−1]": 2.0, "at 19° from [101]": 2.6, "at 14° from the normal to the ac plane": 9.1}, "electron_density_of_states_mass_mₑ": 4.9, "effective_density_of_conduction_states_at_300_K_per_cm3": 2.7e+20, "conduction_bottom_at": "near k = (−0.03, 0.22, 0.16)", "distance_to_the_next_conduction_band_eV": 0.25, "hole_mass_mₑ": 5.9, "hole_masses_by_direction_mₑ": {"along [1−10]": 2.1, "at 23° from [11−1]": "over 50", "at 18° from c": "over 50"}, "hole_density_of_states_mass_mₑ": 13, "effective_density_of_valence_states_at_300_K_per_cm3": 1.1e+21, "valence_top_at": "zone-boundary point k = (0, 0, 0.5)", "distance_to_the_next_valence_band_eV": 0.01}, "structure": {"cell": {"a": 5.421, "b": 6.558, "c": 9.623, "alpha": 78.02, "beta": 83.79, "gamma": 69.86}, "sites": [["C", "2i", 0.0227, 0.1107, 0.2038], ["C", "2i", 0.0903, 0.8954, 0.544], ["C", "2i", 0.1485, 0.1769, 0.0797], ["C", "2i", 0.2041, 0.2935, 0.3291], ["C", "2i", 0.3099, 0.3014, 0.0814], ["C", "2i", 0.3391, 0.3589, 0.2078], ["H", "2i", 0.1017, 0.9915, 0.7863], ["H", "2i", 0.1578, 0.7587, 0.4859], ["H", "2i", 0.1238, 0.1331, -0.019], ["H", "2i", 0.2606, 0.926, 0.5745], ["H", "2i", 0.2167, 0.3325, 0.4319], ["H", "2i", 0.4093, 0.3503, -0.0172], ["H", "2i", 0.4591, 0.4583, 0.2164], ["N", "2i", 0.0518, 0.1709, 0.3252], ["Br", "2i", 0.3369, 0.2787, 0.6949]], "relaxed_in": "r²SCAN+rVV10", "starting_structure": "a measured one from the Crystallography Open Database"}, "ground_state": {"method": "r²SCAN+rVV10", "program": "dft", "energy_above_hull_meV_per_atom": 214, "magnetic_order": "none"}, "notes_on_the_results": {"notes": ["Holes, whose edge lies at the zone-boundary point k = (0, 0, 0.5): 2.10 mₑ along [1−10], 51 at 23° from [11−1] and 92 at 18° from c, with a harmonic mean of 5.92. Their density-of-states mass, with all bands and valleys, is 12.7 mₑ. At the edge's own wavevector, the next band lies 0.05 eV lower. Among the states within 0.1 eV of the edge, that vertical distance falls to about 0.01 eV.", "The remaining notes are on the crystal's structure and ground state.", "Its volume ends 6% smaller than in the measured structure from which it began. The calculation leaves out thermal and zero-point expansion."], "on_the_method": {"known_error": "We have no test on crystals of molecules or on bands as narrow as its holes', whose masses depend strongly on the functional, and whose real carriers often hop as small polarons."}}, "run_times": {"this_property": ["r²SCAN+rVV10 single point with band energies, 6 runs (30 atoms, 36 k-points): from 5 s (bands at 1 k-point) to 18 s (bands at 320 k-points) on 16 vCPUs (AMD EPYC), summing to 79 s.", "BoltzTraP2, band interpolation and Boltzmann transport (30 atoms, 8 bands, 609 irreducible k-points): 8 s on 4 vCPUs (AMD EPYC).", "Together these used 22 vCPU-minutes."]}}